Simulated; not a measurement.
{"formula": "BaYCuSe3", "space_group": "Cmcm", "property": "point defect", "of": {"defect": "Cu vacancy"}, "method": {"name": "r²SCAN+rVV10 supercell at one k-point, searched from several starting structures in PBEsol, corrected for its size, and set against HSE06's band edges", "program": "VASP 6.6.1, with our DFT code for the band edges and the permittivity, and pydefect 0.10.1 for the correction"}, "notes": ["Charges from +1 to −1 were calculated, in a supercell of 60 atoms whose images lie 10.6 Å apart. There, at one mean-value k-point, away from Γ, VASP relaxed seven defect structures with PBEsol, and then, with r²SCAN+rVV10, the best at each charge that the defect held. A relaxation stops, often at its first step in the second functional, once it is predicted to gain under 4 meV more in the first or 8 meV in the second, and that gain is counted. One that runs out of steps may have up to 50 meV left. The size correction (after Kumagai and Oba) uses a static permittivity of 12.4 to 15.9 by axis.", "The remaining notes are on the crystal's structure and ground state.", "r²SCAN+rVV10 puts Cu's and Ag's filled d levels too high, so such a compound's gap is typically 0.6 to 1.1 eV too narrow, and can close."], "values": {"host_band_gap_eV": 1.78, "stable_charges": [0, -1], "transition_levels": [{"charges": "0/-1", "above_valence_band_eV": 0.04, "below_conduction_band_eV": 1.74, "kind": "shallow acceptor"}], "formation_energy_with_fermi_level_at_valence_band_top_eV": {"+1": 1.17, "0": 0.73, "-1": 0.77}, "formation_energy_with_fermi_level_in_mid_gap_eV": -0.12, "growth_for_these_energies": {"favours_the_defect": "most", "chemical_potentials_from_elements_at_0_K_eV": {"Cu": -0.55}, "in_equilibrium_with": ["solid BaY₂Se₄ from the Materials Project", "solid BaSe from the Materials Project", "solid BaSe₃ from the Materials Project"]}, "opposite_growth": {"chemical_potentials_from_elements_at_0_K_eV": {"Cu": 0.0}, "in_equilibrium_with": ["elemental Cu"], "adds_to_formation_energy_eV": 0.55}}, "structure": {"cell": {"a": 4.148, "b": 13.908, "c": 10.591}, "sites": [["Ba", "4c", 0, 0.2538, 0.25], ["Y", "4a", 0, 0, 0], ["Cu", "4c", 0, 0.533, 0.25], ["Se", "4c", 0, 0.9321, 0.25], ["Se", "8f", 0, 0.3648, 0.5616]], "relaxed_in": "r²SCAN+rVV10", "starting_structure": "a calculated one from the Materials Project"}, "ground_state": {"method": "r²SCAN+rVV10", "program": "our DFT code", "energy_above_hull_meV_per_atom": 0, "magnetic_order": "none"}, "notes_on_the_results": {"notes": ["Aligned by the mean electrostatic potential, HSE06's valence-band top lies 0.50 eV below r²SCAN+rVV10's, and its conduction-band bottom 0.09 eV above r²SCAN+rVV10's, whose gap is 1.19 eV with the supercell's settings. Unless it is said below, a deep level stays put while those edges move, so its depth changes by that edge's shift.", "The level (0/−1) is shallow: no deeper state of its hole was found by a search that began in PBEsol, and a hydrogen-like model with a calculated band mass of 0.59 free-electron masses binds it by roughly 0.04 eV. No positive state was found to be stable in the gap (though the crossing (+1/−1) lies only 0.20 eV inside the valence band).", "At a charge of −1, its 4 nearest Se (at first 2.45 to 2.50 Å away) move about 0.1 Å outwards.", "At a charge of +1 it or the atoms near it can rearrange, but the best such structure that was found misses being stable by 0.44 eV where it comes nearest: its 4 nearest Se (at first 2.45 to 2.50 Å away) move by up to 0.2 Å outwards and 0.8 Å inwards, and two Se have formed a bond of 2.47 Å.", "With the Fermi level less than 1.01 eV below the conduction-band bottom its energy is below zero, so it would form until it had pushed the Fermi level back."], "on_the_method": {"known_error": "This sort of defect wasn't checked systematically, but donors' levels deeper than 0.1 eV were 0.4 eV from measured ones on average, and anion vacancies' 0.6 eV; formation energies were 0.5 eV off for Schottky and Frenkel pairs, nearly all in halides, and a like calculation of neutral oxygen vacancies was 0.8 eV off."}}, "run_times": {"this_property": ["Our DFT code, r²SCAN single point, 2 runs (12 atoms): 16 s (144 k-points) and 19 s (48 k-points) on 4 vCPUs (AMD EPYC).", "Our DFT code, r²SCAN single point with band energies, 2 runs (12 atoms, 48 k-points): 17 s (bands at 8 k-points) and 29 s (bands at 52 k-points) on 4 vCPUs (AMD EPYC).", "Our DFT code, HSE06 single point with band energies (12 atoms, 81 k-points, bands at 2 k-points): 4.0 min on 16 vCPUs (AMD EPYC).", "Our DFT code, r²SCAN single point with band energies (12 atoms, 96 k-points, bands at 4 k-points): 18 s on 4 vCPUs (AMD EPYC).", "Our DFT code, r²SCAN DFPT Γ-point phonons, permittivity and Born charges with their ground state (12 atoms, 96 k-points, further k-points of its own for the field's response): 79 s on 16 vCPUs (AMD EPYC).", "pydefect, finite-size charge corrections, 7 runs: 2 to 4 s each on 4 vCPUs (AMD EPYC), summing to 20 s.", "Its runs, timed or not, include those on the perfect crystal, and any on an element, but not those behind its hull of competing phases."]}}